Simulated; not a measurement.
{"formula": "Yb2O2(SO4)", "space_group": "C2/c", "property": "band gap", "method": {"name": "HSE06, without phonons or spin–orbit coupling", "program": "dft", "known_error": "We have no test on such magnets, and in our tests on 44 magnetic insulators of 3d metals HSE06 missed the measured gap by 0.7 eV on average."}, "notes": ["Spin–orbit coupling, which is left out, splits a partly filled f shell, and may change this gap markedly.", "Coordinates of k are in the reciprocal axes of the conventional cell.", "The remaining notes are on the crystal's structure and ground state.", "r²SCAN binds trivalent Yb too weakly, by about 0.6 eV for each Yb atom beyond its usual error, and divalent YbCl₂ by 0.4, in our tests against measurement. It also puts Yb's filled 4f levels too high, which narrows the gap of a compound of divalent Yb or closes it.", "r²SCAN can choose the wrong magnetic order, or give one to a crystal that really has none."], "caution": "The crystal's structure or ground state is in some doubt; see the notes after the results.", "structure": {"cell": {"a": 13.239, "b": 4.105, "c": 7.899, "beta": 108.11}, "sites": [["Yb", "8f", 0.1715, 0.0118, 0.084], ["S", "4e", 0, 0.4475, 0.25], ["O", "8f", 0, 0.2325, 0.0986], ["O", "8f", 0.0958, 0.3497, 0.7997], ["O", "8f", 0.2447, 0.4774, 0.6228]], "relaxed_in": "r²SCAN", "starting_structure": "a guess, made by putting other elements into another crystal's structure, and relaxing or resizing it with learned potentials"}, "values": {"band_gap_eV": 4.28, "gap_type": "direct", "valence_top_at": "zone-boundary point k = (1, 0, 0)", "conduction_bottom_at": "zone-boundary point k = (1, 0, 0)", "least_direct_gap_eV": 4.28, "band_gap_with_spin_orbit_eV": null}, "ground_state": {"method": "r²SCAN", "program": "dft", "energy_above_hull_meV_per_atom": 0, "band_gap_eV": 0.43, "band_gap_with_spin_orbit_eV": 0.39, "magnetic_order": "ferromagnetic", "kind_of_order_is_decided_in_this_method": false}, "notes_on_the_results": {"notes": ["Both edges belong to the minority spin.", "The valence bands are as high at Γ, to within 0.01 eV.", "HSE06 with spin–orbit coupling isn't set up here for magnets. The change that the coupling makes in r²SCAN would leave a gap of 4.23 eV, but what it does to this partly filled shell there needn't hold in HSE06.", "The remaining notes are on the crystal's structure and ground state.", "Learned potentials relaxed some other structures of this formula and put them higher, and DFT didn't calculate them, so one may still be lower.", "The magnetic order is undecided, since the lowest states are too close to rank with confidence."]}, "run_times": {"this_property": ["HSE06 single point with band energies (18 atoms, 36 k-points, bands at 6 k-points, spin-polarised): 26 min on 16 vCPUs (Intel Xeon)."]}}